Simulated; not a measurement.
{"formula": "Al5As3S3", "space_group": "Pmm2", "property": "band gap under pressure", "method": {"name": "r²SCAN, from cells of slightly less and more volume with the shape and atoms relaxed, at 0 K", "program": "dft", "known_error": "In our tests of r²SCAN on nine mostly stiff crystals without moments, the gap's dE/d ln V was on average 1.0 eV from the measured one and its dE/dP 7 meV per GPa, though a soft crystal's error per GPa can be many times that."}, "notes": ["The remaining notes are on the crystal's structure and ground state.", "The gap in r²SCAN is typically 20 to 30% too narrow, by our tests."], "structure": {"cell": {"a": 3.878, "b": 11.617, "c": 5.583}, "sites": [["Al", "1a", 0, 0, 0], ["Al", "2g", 0, 0.3462, 0.0311], ["Al", "2h", 0.5, 0.1755, 0.5045], ["As", "1c", 0.5, 0, 0.2621], ["As", "2g", 0, 0.178, 0.7641], ["S", "1b", 0, 0.5, 0.8066], ["S", "2h", 0.5, 0.3367, 0.2687]], "relaxed_in": "r²SCAN", "starting_structure": "a calculated one, made by putting other elements into a structure from the Materials Project or the Crystallography Open Database and relaxing it with the learned potential PET-OMat"}, "values": {"gap_slope_with_pressure_meV_per_GPa": -59.1, "gap_slope_with_log_volume_eV": 3.06, "least_direct_gap_slope_with_log_volume_eV": 3.06, "hydrostatic_bulk_modulus_GPa": 51.7}, "ground_state": {"method": "r²SCAN", "program": "dft", "energy_above_hull_meV_per_atom": 25, "band_gap_eV": 1.97, "magnetic_order": "none"}, "notes_on_the_results": {"notes": ["With 2% less and more volume (steps of 0.02 in ln V), and the shape and atoms relaxed, the pressure changes by +1.07 and −0.99 GPa, which is a bulk modulus of 51.7 GPa. Each 1% of volume changes a by 0.27%, b by 0.31% and c by 0.43%.", "The r²SCAN gap changes by −65 meV when squeezed and by +58 meV when stretched, so dE/d ln V is 3.06 eV and dE/dP is −59.1 meV per GPa.", "The gap stays direct, so the least direct gap has nearly the same slope."]}, "run_times": {"this_property": ["r²SCAN relaxation in a fixed cell, 8 runs (11 atoms, 160 k-points): from 10 s (1 step) to 25 s (5 steps) on 16 vCPUs (AMD EPYC), summing to 2.3 min.", "r²SCAN single point with band energies, 3 runs (11 atoms, 32 k-points, bands at 36 k-points): 14 to 15 s each on 4 vCPUs (AMD EPYC), summing to 43 s.", "Together these used 39 vCPU-minutes."]}}